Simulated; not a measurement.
{"step": "CH3CH2CH3* → CH3CH2CH2* + H*", "face": "Rh(111)", "about": "Part of a network of reactions for the thermal atomic layer deposition of Rh on itself. The slab was cut from the crystal at rev-vdW-DF2's lattice (a = 3.811 Å), and is 6.6 Å thick, with its lowest 50% of atoms held. In rev-vdW-DF2's tests of this slab with Cl, CO and an adatom, a finer k-mesh than the energies' moved an energy of adsorption by up to 0.01 eV (0.6%), a wider cell (where the site was the same) by 0.04 eV (2.1%), and more held layers by 0.06 eV (3.0%), where the percentages are of those energies' mean size. The clean slab has no moment in rev-vdW-DF2, but r²SCAN+rVV10 has a magnetic state that is 3 meV an atom lower, which isn't used.", "method": "Plane-wave PAW DFT in our DFT code. rev-vdW-DF2 made the structures and vibrations, from starts that learned potentials proposed, and r²SCAN+rVV10, optB88-vdW and RPBE are single points on those structures. optB88-vdW is close kin to rev-vdW-DF2, so their agreement shows little, and RPBE has no dispersion, so it binds large fragments too weakly. A star marks what is adsorbed. Each fragment is alone in its cell on a clean face, where a film that grows is crowded and rough. Energies are electronic, with no zero-point energy unless they say so. The slab is Rh64, with its lowest 32 atoms held, in a cell of 1.01 nm² by 25 Å, with a dipole correction. Its k-mesh is 2×2 shifted for structures and 3×3 shifted for energies, which are extrapolated from a Gaussian smearing of 0.2 eV. Each energy had a search for lower electronic states. rev-vdW-DF2's also tested for a magnet, and the other methods have spin only where it found one. Wavenumbers are with the slab held still, so by the reduced mass the stretch of a bond to one of its atoms is too low, by up to about half where that atom is much the lighter. Reactants and products are each at their lowest found, and apart, from runs that aren't among those timed here. Free molecules and solids were relaxed in rev-vdW-DF2 too, in cells and meshes of their own, and each method has one cutoff for them and the slab. Atoms count as bonded within 1.22 times the sum of their covalent radii plus 0.1 Å, and hollows of different stacking aren't told apart.", "search": "The learned potential PET-MAD began 18 scans and 40 guesses with the bonds half made, and refined the lowest, which it also tried at 24 other places. Another learned potential climbed from 32 copies of the lowest tops. DFT tried 3 of the lowest paths, and a lower one may exist. Moves between sites and conformers are taken to be faster than the step. One calculator jumped between all these structures, which is the likely cause of any warning on its trajectory's energy.", "known_errors": ["Against 15 barriers of small molecules on Ru, Rh, Ir and NiAl, derived from measurements (three are those of functionals that match molecular beams, one of them RPBE), the mean absolute error was 0.41 eV (46% of the mean size) in rev-vdW-DF2, 0.50 (55%) in r²SCAN+rVV10, 0.35 (39%) in optB88-vdW and 0.16 (18%) in RPBE. On average rev-vdW-DF2 put the 7 from the gas 0.56 eV (77%) too low, the 5 splittings on the surface 0.29 eV (31%) too low and the 3 recombinations 0.28 eV (22%) too high. In rev-vdW-DF2, 29 differences between them of over 0.2 eV (0.87 on average) were 58% off, and 86% had the right sign. So rev-vdW-DF2 missed our pass mark (0.2 eV and 25%, with differences under 50% off and 85% right in sign). RPBE met it. Trends between faces are barely tested. No measured case had a halogen, a precursor or a large ligand, or was on Mo or a silicide.", "A random 162 steps were searched again on PET-MAD alone, about three times as hard and from another seed. In rev-vdW-DF2 its top was over 0.1 eV lower (about 14% of a typical barrier) in 24, and that much higher in 11. Only 10 of the lower ones were converged saddles that lead to the products, and those were at most 0.5 eV lower.", "As a test of the program alone, VASP made r²SCAN+rVV10 single points on the same structures for 1099 steps of smaller fragments without spin. Its barriers differed from our DFT code's by a mean 0.004 eV (0.6% of their mean size), and by at most 0.03."], "outcome": "The top is a saddle that was converged on DFT's forces, with a negative curvature along its mode. DFT relaxations from its two sides gave the structures before and after it. Those could stop at 0.05 eV/Å, so either may be a shelf and no true minimum.", "top_above_the_reactants_eV": {"rev-vdW-DF2": 0.62, "r²SCAN+rVV10": 0.6, "optB88-vdW": 0.72, "RPBE": 0.86, "range": "0.26 eV, 37% of their mean size (0.12 eV without RPBE)"}, "top_above_the_free_molecule_eV": {"rev-vdW-DF2": 0.19, "r²SCAN+rVV10": 0.02, "optB88-vdW": 0.22, "RPBE": 1.15, "range": "1.13 eV, 286% of their mean size (0.20 eV without RPBE)", "signs": "too near zero to tell"}, "reaction_energy_eV": {"rev-vdW-DF2": 0.07, "r²SCAN+rVV10": -0.07, "optB88-vdW": 0.23, "RPBE": 0.5, "range": "0.57 eV, 262% of their mean size (0.30 eV without RPBE)", "signs": "differ"}, "rates": {"about": "By transition-state theory, at kT/h over the highest in free energy of the top and the two sides, with no tunnelling, diffusion or count of equivalent paths. Where two fragments meet, a constant is per site, and is to be multiplied by both coverages. The adsorbate's atoms vibrate harmonically on a rigid slab, with imaginary modes and those under 50 cm⁻¹ raised to that, which understates the entropy of what is loosely bound.", "°C": [200, 300, 400], "forward": {"rev-vdW-DF2_zero_point_change_to_the_top_eV": -0.14, "rev-vdW-DF2_prefactor_over_the_top_at_300_°C_per_s": "1.5e+12", "log10_rate_constant_per_s": {"rev-vdW-DF2": [7.1, 8.0, 8.7], "r²SCAN+rVV10": [7.3, 8.2, 8.8], "optB88-vdW": [6.0, 7.1, 7.9], "RPBE": [4.5, 5.9, 6.9], "range": [2.8, 2.3, 1.9], "range_without_RPBE": [1.3, 1.1, 0.9]}}, "backward": {"rev-vdW-DF2_zero_point_change_to_the_top_eV": 0.03, "rev-vdW-DF2_prefactor_over_the_top_at_300_°C_per_s": "3.7e+13", "log10_rate_constant_per_s": {"rev-vdW-DF2": [7.3, 8.4, 9.3], "r²SCAN+rVV10": [6.0, 7.4, 8.4], "optB88-vdW": [8.0, 9.0, 9.7], "RPBE": [9.3, 10.1, 10.7], "range": [3.3, 2.7, 2.3], "range_without_RPBE": [2.0, 1.6, 1.3]}}, "from_the_gas": {"about": "Of an ideal gas that is trapped at every collision, and then either leaves or takes this step, on 15 sites a nm².", "collisions_per_site_and_s_at_10_Pa": [12000.0, 11000.0, 10000.0], "log10_chance_per_collision": {"rev-vdW-DF2": [-3.8, -3.6, -3.4], "r²SCAN+rVV10": [-2.0, -2.1, -2.1], "optB88-vdW": [-4.1, -3.8, -3.6], "RPBE": [-14.1, -12.1, -10.6], "range": [12.1, 10.0, 8.5], "range_without_RPBE": [2.1, 1.7, 1.5]}}}, "in_rev-vdW-DF2": {"apart": {"CH3CH2CH3*": "no bond to the slab", "CH3CH2CH2*": "C to 2 Rh; H to 1 Rh", "H*": "H to 3 Rh"}, "along_the_path": {"before": {"eV_against_the_top_on_the_structures_mesh": -0.61, "parting_C8–H11_Å": 1.11, "bonded": "no bond to the slab"}, "top": {"eV_against_the_top_on_the_structures_mesh": 0.0, "parting_C8–H11_Å": 1.58, "bonded": "C to 1 Rh; H to 1 Rh"}, "after": {"eV_against_the_top_on_the_structures_mesh": -0.42, "parting_C8–H11_Å": 2.5, "bonded": "C to 1 Rh; H to 3 Rh"}}, "at_the_top": {"bonds_to_the_slab_Å": {"C8–Rh(s)": [2.24], "H11–Rh(s)": [1.64]}, "own_bonds_Å": {"C1–C5": 1.52, "C5–C8": 1.52}, "bader_charge_e": 0.01, "bader_charges_e": {"C1": 0.02, "C5": 0.06, "C8": -0.13}, "work_function_eV": {"clean": 5.43, "with_it": 4.77}, "d_band_centre_of_the_bonded_atoms_when_clean_eV": -1.77, "largest_move_of_a_slab_atom_Å": 0.15, "wavenumbers_cm-1": "903i 45 67 88 104 155 245 314 365 446 683 762 863 943 994 1055 1115 1166 1231 1306 1353 1386 1392 1408 1429 1750 2794 2841 2895 2926 2961 2975 3014", "structure_Å": "C1 0.00 0.00 3.32; H2 0.91 -0.27 3.88; H3 0.05 -0.56 2.36; H4 -0.88 -0.38 3.86; C5 -0.10 1.50 3.09; H6 -0.06 2.02 4.06; H7 0.79 1.86 2.53; C8 -1.37 1.96 2.39; H9 -2.27 1.60 2.90; H10 -1.44 3.05 2.33; H11 -1.73 0.82 1.35; Rh(s) -1.35 1.87 0.15"}}, "notes": ["In RPBE the reactant lies above the free molecule at this structure, so that method's rates here mean little.", "No barrier was sought between the gas and its adsorbed state."], "run_times": ["a search for a fragment's poses with the learned potential PET-MAD (75 atoms): 161 s on 16 vCPUs (AMD EPYC).", "a search for a step's saddles with the learned potential PET-MAD (75 atoms): 395 s on 16 vCPUs (AMD EPYC).", "rev-vdW-DF2 search for a saddle and its ends in our DFT code, with the learned potential PET-MAD choosing the steps (75 atoms): 690 s on 16 vCPUs (AMD EPYC).", "rev-vdW-DF2 relaxation of a slab in our DFT code (64 atoms): 27 s on 16 vCPUs (AMD EPYC).", "rev-vdW-DF2 single point on a slab in our DFT code, with a search for lower electronic states, 3 runs (64 to 75 atoms): 18 to 281 s each on 16 vCPUs (AMD EPYC).", "r²SCAN+rVV10 single point on a slab in our DFT code, with a search for lower electronic states, 2 runs (64 to 75 atoms): 101 to 173 s each on 16 vCPUs (AMD EPYC).", "optB88-vdW single point on a slab in our DFT code, with a search for lower electronic states, 2 runs (64 to 75 atoms): 40 to 48 s each on 16 vCPUs (AMD EPYC).", "RPBE single point on a slab in our DFT code, with a search for lower electronic states, 2 runs (64 to 75 atoms): 29 to 39 s each on 16 vCPUs (AMD EPYC).", "searches for saddles and their ends with a learned potential, and not DFT (75 atoms): 21 s on one shared H100.", "rev-vdW-DF2 force constants of an adsorbate by finite differences in our DFT code, 2 runs (75 atoms): 417 to 485 s each on 16 vCPUs (AMD EPYC)."]}